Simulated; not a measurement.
{"compound": "Sb2Cl10", "formula": "Cl10Sb2", "g_per_mol": 598.0, "smiles": "[Cl][Sb-]1([Cl])([Cl])([Cl])[Cl+][Sb-]([Cl])([Cl])([Cl])([Cl])[Cl+]1", "crystal": "The start is a measured structure (Haupt and Seppelt, 2002, Zeitschrift fuer Anorganische und Allgemeine Chemie 628 729; COD 1535165). As it's used here, it's in P2_1/c and is made of molecules, with 4 Cl10Sb2 in a primitive cell.", "method": "Plane-wave PAW DFT in VASP 6.6.1, at 520 eV, without spin–orbit coupling. rev-vdW-DF2 relaxed the crystal, with its cell and in its starting symmetry unless a mode at Γ proved clearly unstable, and the free molecule. r²SCAN-D4, r²SCAN+rVV10 and, in all but the dearest crystals, PBE0-D4 are single points on those structures. The compound is taken to stay this crystal and to evaporate whole: melting, other crystal forms, the loss of a ligand and decomposition weren't calculated, so a value doesn't show that it can be sublimed. Each molecule is in a cube that keeps it over 9 Å from its images, with a dipole correction. The crystal's k-mesh is 2×2×2 for its energies, in a primitive cell of 9.6×11.8×12.2 Å. PBE0's exact exchange is cut off at 7 Å in both phases. No other size of molecule was tried in the vapour. Every method shares rev-vdW-DF2's harmonic vibrations. The crystal has no thermal expansion or disorder, which overstates the entropy of sublimation and the pressure. The gas is ideal, with one conformer and any mirror image. Above its melting point the real pressure is the liquid's, which is lower. The vibrations come from finite differences, of 0.015 Å in the gas and 0.015 Å in the crystal, in a cell of 96 atoms at one k-point, with Phonopy and no dipole–dipole correction. Imaginary modes count as real, and none as under 8 cm⁻¹.", "known_errors": ["In a check against measurements, rev-vdW-DF2 met our marks for enthalpies and temperatures, but missed our mark for changes between like compounds. They're mostly halides, carbonyls, cyclopentadienyls and β-diketonates, with no amide or alkoxide. Some vibrations, single points and gases' shapes were redone after its first scores.", "On 69 measured crystals the enthalpy's mean error was 13% in rev-vdW-DF2, 13% in r²SCAN-D4, 19% in r²SCAN+rVV10 and 11% in PBE0-D4, with biases of +8%, +3%, +17% and +3%. Part of that is the measurements', as two of one compound differ by 13% on average, in the 39 that have several. In rev-vdW-DF2 the change between 92 like pairs was off by 14 kJ/mol (81% of its mean size), with the right sign in 40 of the 53 changes of 10 kJ/mol or more.", "On 29, the kelvins at which a measured pressure is reached were off by 8%, 12%, 8% and 12%, in that order of methods, and the pressures by a mean 1.0, 1.6, 1.0 and 1.7 powers of ten. For the 16 metal-organics, hypothetical packings included, log10 of the calculated pressure over the measured one averaged +1.2, +1.9, +0.1 and +2.4, and 9 M(acac)3's entropies of sublimation were 12 to 20% too high, which r²SCAN+rVV10's high enthalpies offset.", "Hypothetical packings were off by 24% in 25 enthalpies and 15% in 6 temperatures, in rev-vdW-DF2. The worst temperature, ZrBr4's, was off by -44%.", "A second DFT program, our DFT code, repeated 44 early crystals' static energies on the same structures. It differed by a mean 1.5% in r²SCAN+rVV10, but was always lower in rev-vdW-DF2: by 4 to 7% for compounds with carbon, and by up to 18% for halides.", "In small crystals, 680 eV (six tested) or finer grids (five) moved the static energies by 0.6% at most. Another 3 Å on the least vacuum and the mesh's least repeat (eleven) moved them by up to 0.3%, or 2% in SbI3. A larger cell for the vibrations moved six crystals' entropies by up to 1.6%, and their lowest optical modes by up to 7%, but in 39 whose first cell had forces of over 0.04 eV/Å it moved the entropy by up to 6%, and in 17 of those a low mode by 10 to 58%. ", "For a random 30 early molecules of over 35 atoms, a longer search of the gas's shapes, from another seed, gained at most 0.6 kJ/mol (0.3% of the static energy). "], "spin": {"net_unpaired_electrons": "0", "about": "No other spin of the crystal's own molecule was calculated. The monomer's spin was chosen separately."}, "sublimation": [{"change": "Sb2Cl10, crystal → Sb2Cl10, gas", "static_energy_kJ_per_mol": {"rev-vdW-DF2": 121.5, "r²SCAN-D4": 101.3, "r²SCAN+rVV10": 116.9, "PBE0-D4": 115.1, "range": "20.2 kJ/mol, 18% of their mean size"}, "enthalpy_at_298_K_kJ_per_mol": {"rev-vdW-DF2": 116.5, "r²SCAN-D4": 96.3, "r²SCAN+rVV10": 111.9, "PBE0-D4": 110.1, "range": "20.2 kJ/mol, 19% of their mean size"}, "entropy_at_298_K_and_1_bar_J_per_mol_K": 201, "zero_point_change_kJ_per_mol": -1.9}, {"change": "1/2 Sb2Cl10, crystal → Cl5Sb (the monomer), gas", "static_energy_kJ_per_mol": {"rev-vdW-DF2": 79.7, "r²SCAN-D4": 67.6, "r²SCAN+rVV10": 78.2, "PBE0-D4": 71.9, "range": "12.1 kJ/mol, 16% of their mean size"}, "enthalpy_at_298_K_kJ_per_mol": {"rev-vdW-DF2": 74.8, "r²SCAN-D4": 62.7, "r²SCAN+rVV10": 73.3, "PBE0-D4": 67.0, "range": "12.1 kJ/mol, 17% of their mean size"}, "entropy_at_298_K_and_1_bar_J_per_mol_K": 187, "zero_point_change_kJ_per_mol": -2.3}], "vapour_pressure_over_the_crystal": {"°C": [-25, 25, 75], "log10_Pa": {"rev-vdW-DF2": [-1.0, 1.7, 3.6], "r²SCAN-D4": [1.6, 3.8, 5.4], "r²SCAN+rVV10": [-0.7, 1.9, 3.8], "PBE0-D4": [0.7, 3.0, 4.7], "range": [2.6, 2.1, 1.8]}, "K_at_which_it_is_133_Pa_(1_Torr)": {"rev-vdW-DF2": 309, "r²SCAN-D4": 259, "r²SCAN+rVV10": 302, "PBE0-D4": 276, "range": "50 K, 17% of their mean size"}, "share_of_the_molecules_there": {"Sb2Cl10": {"rev-vdW-DF2": 4.3e-07, "r²SCAN-D4": 7.9e-07, "r²SCAN+rVV10": 1.1e-06, "PBE0-D4": 3.6e-08}, "Cl5Sb (the monomer)": {"rev-vdW-DF2": 1.0, "r²SCAN-D4": 1.0, "r²SCAN+rVV10": 1.0, "PBE0-D4": 1.0}}}, "parts_of_the_first_static_energy_kJ_per_mol": {"parting_the_rigid_molecules_in_rev-vdW-DF2": 122.1, "their_relaxing_in_the_gas_in_rev-vdW-DF2": -0.7, "the_D4_term_of_r²SCAN-D4": 71.2, "the_D4_term_of_PBE0-D4": 139.9}, "in_rev-vdW-DF2": {"mean_bonds_Å": {"measured": {"Sb–Cl": 2.399}, "relaxed_crystal": {"Sb–Cl": 2.443}, "gas": {"Sb–Cl": 2.438}}, "crystal": {"density_g_per_cm3": 3.03, "short_contacts_between_molecules_Å": {"Cl···Cl": 3.44, "Sb···Cl": 4.31}, "lowest_optical_modes_at_Γ_cm-1": "19 30 32 32 32 33 34 37 42 43 43 45", "space_group": "P2_1/c", "hall_symbol": "-P 2ybc", "cell_Å_and_degrees": [9.561, 11.818, 12.228, 90.0, 108.383, 90.0], "fractional_sites": "Sb 0.8759 0.8666 0.6858; Sb 0.3171 0.8697 0.7964; Cl 0.7104 0.9908 0.5586; Cl 0.7096 0.7420 0.7280; Cl 0.9009 0.7518 0.5350; Cl 0.8953 0.9811 0.8487; Cl 0.4774 0.9981 0.7509; Cl 0.4860 0.7474 0.9218; Cl 0.2894 0.9816 0.9480; Cl 0.2954 0.7547 0.6343; Cl 0.0931 0.9853 0.6606; Cl 0.0965 0.7507 0.8211"}, "gas": {"Sb2Cl10": {"search": "The learned potential OrbMol-v2 relaxed 8 shaken starts, with any groups turned, and no other isomer tried. DFT relaxed the shape that it has in the crystal's start, and the potential's lowest. They ended within 0.3 kJ/mol.", "dipole_D": 0.0, "symmetry_within_0.3_Å": {"symmetry_number": 4}, "lowest_modes_cm-1": "49 50 54 56 86 95 97 99 104 120 140 142", "structure_Å": "Sb -1.581 -0.482 1.136; Sb 1.581 0.482 -1.136; Cl -2.820 0.866 2.595; Cl -2.674 -2.541 1.352; Cl -2.860 0.147 -0.739; Cl 0.020 -1.012 2.778; Cl 2.674 2.541 -1.352; Cl 2.820 -0.866 -2.595; Cl 2.860 -0.147 0.739; Cl -0.020 1.012 -2.778; Cl -0.068 1.581 0.577; Cl 0.068 -1.581 -0.577"}, "Cl5Sb (the monomer)": {"search": "The learned potential OrbMol-v2 relaxed 8 shaken starts, with any groups turned, and no other isomer tried. DFT relaxed the shape that it has in the crystal's start, and the potential's lowest. They ended within 0.3 kJ/mol.", "net_unpaired_electrons": 0, "dipole_D": 0.0, "symmetry_within_0.3_Å": {"symmetry_number": 6}, "lowest_modes_cm-1": "53 53 152 152 162 162 167 291 330 352 369 369", "structure_Å": "Sb 0.000 0.000 0.000; Cl -1.324 -1.776 -0.740; Cl 1.992 0.511 -1.106; Cl 1.176 -1.476 1.438; Cl -1.176 1.476 -1.438; Cl -0.669 1.265 1.846"}}}, "run_times": ["r²SCAN single point on a molecule, to choose its spin, in VASP, 2 runs (6 to 12 atoms): 34 to 35 s each on 16 vCPUs (AMD EPYC).", "rev-vdW-DF2 relaxation of a crystal and its cell in VASP (48 atoms): 685 s on 16 vCPUs (AMD EPYC).", "rev-vdW-DF2 force constants of a crystal by finite differences in VASP, 2 runs (96 atoms): 3,763 to 3,791 s each on 16 vCPUs (AMD EPYC).", "phonons and free energies from the force constants, in Phonopy (48 atoms): 2 s on 4 vCPUs (Intel Xeon).", "single points on a crystal, up to r²SCAN+rVV10, in VASP (48 atoms): 239 s on 16 vCPUs (AMD EPYC).", "single points on a crystal, up to PBE0, in VASP (48 atoms): 3,577 s on 16 vCPUs (Intel Xeon).", "rev-vdW-DF2 single point on a molecule in its crystal's shape, in VASP (12 atoms): 55 s on 16 vCPUs (AMD EPYC).", "a search of a molecule's shapes, with the learned potential OrbMol-v2, 2 runs (6 to 12 atoms): 10 to 13 s each on 8 vCPUs (AMD EPYC, Intel Xeon).", "rev-vdW-DF2 relaxation of a molecule in VASP, 4 runs (6 to 12 atoms): 99 to 396 s each on 16 vCPUs (AMD EPYC).", "rev-vdW-DF2 force constants of a molecule by finite differences in VASP, 2 runs (6 to 12 atoms): 419 to 1,243 s each on 16 vCPUs (AMD EPYC, Intel Xeon).", "single points on a molecule, up to r²SCAN+rVV10, in VASP, 2 runs (6 to 12 atoms): 147 to 246 s each on 16 vCPUs (AMD EPYC, Intel Xeon).", "single points on a molecule, up to PBE0, in VASP, 2 runs (6 to 12 atoms): 76 to 96 s each on 16 vCPUs (Intel Xeon)."]}